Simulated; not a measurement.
{"formula": "Ag6Au2Zn", "space_group": "C2/m", "property": "Mössbauer parameters", "of": {"nucleus": "197Au"}, "method": {"name": "r²SCAN", "program": "dft", "known_error": "Those of linear gold(I) were 11 to 38% too small, and those of square-planar gold(III) up to 1.9 mm/s off, most of all where the measured one is near zero."}, "notes": ["Spin–orbit coupling is left out, which can move the gradients at and beside Au. In our tests it moved some heavy elements' by next to nothing, and Bi's in Bi₂Se₃ by over half."], "values": {"sites": {"Au": {"isomer_shift_mm_per_s": null, "quadrupole_splitting_mm_per_s": -0.51, "Vzz_1e21_V_per_m2": -4.52, "asymmetry": 0.66, "Vzz_axis": "along c (towards a neighbouring Au)"}}}, "structure": {"cell": {"a": 7.419, "b": 14.349, "c": 2.948, "beta": 100.66}, "sites": [["Ag", "4i", 0.3286, 0, 0.1708], ["Ag", "8j", 0.1628, 0.3309, 0.3196], ["Au", "4g", 0, 0.1521, 0], ["Zn", "2c", 0, 0, 0.5]], "relaxed_in": "r²SCAN", "starting_structure": "a calculated one from the Alexandria database"}, "ground_state": {"method": "r²SCAN", "program": "dft", "energy_above_hull_meV_per_atom": 45, "magnetic_order": "none"}, "notes_on_the_results": {"notes": ["The parameters are for atoms at rest. Velocities are for the γ ray of 77.3 keV. The splitting has the sign of eQVzz, for the ground level's tabulated quadrupole moment Q of +547 mb (Stone, IAEA, INDC(NDS)-0833, 2021).", "At Au the isomer shift comes out as +1.47 mm/s.", "At Au, a coarser mesh of k-points changes the quadrupole splitting by 0.07 mm/s.", "By Löwdin's projections in the DFT code, Au's d orbitals hold 9.79 electrons, and dxy + dx²−y² − (dxz + dyz)/2 − dz² is +0.01, with z along the axis of Vzz. These counts move charge from anions to cations, so they compare only between sites with like neighbours, and to about 0.03 electron. A positive imbalance makes Vzz more positive, but uneven p orbitals, which aren't counted, often outweigh it.", "The isomer shift is against a source in Pt, from the density at the nucleus by a straight line that is fitted to the measured shifts of 12 sites. It misses those by nearly a fifth of their range, so the shift isn't given as a value."]}, "run_times": {"this_property": ["r²SCAN single point with electric field gradients (9 atoms, 2,880 k-points): 42 s on 16 vCPUs (Intel Xeon).", "r²SCAN single point with electric field gradients on a coarser k-mesh as a check (9 atoms, 1,408 k-points): 47 s on 16 vCPUs (Intel Xeon).", "r²SCAN single point (9 atoms, 648 k-points): 22 s on 16 vCPUs (AMD EPYC).", "Together these used 30 vCPU-minutes."]}}